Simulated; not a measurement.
{"formula": "RuAs4", "space_group": "P2_1/c", "property": "relaxed structure and formation energy", "method": {"name": "r²SCAN", "program": "dft", "known_error": "On compounds other than oxides and halides in our tests, it missed measured formation enthalpies by 0.06 eV per atom and volumes by 1.6% on average. Its competing phases and elements may have used any of our builds. Put on one zero, their energies agreed within 0.13 meV per atom in nine of ten, but about one magnetic run in fifty ended in another state."}, "notes": ["A learned potential took the relaxation's first steps, and DFT finished it. No distortion of lower symmetry was looked for, except any that an order of spins or orbitals brings, so the crystal may be unstable against one.", "The hull is built from a list of measured and predicted phases of these elements, in the same method. Most of those were relaxed by a learned potential and then loosely by DFT, which in a few left the potential's cell as it was.", "In our tests the cohesive energies of 22 transition metals missed by 0.4 eV per atom on average, and a compound carries its elements' errors in proportion.", "A label such as As1 counts that element's sites, in the structure's order.", "The formation energy is relative to hcp Ru and black As (not its usual form)."], "caution": "Some of these results are doubtful; see the notes after them.", "structure": {"cell": {"a": 5.049, "b": 5.048, "c": 7.514, "beta": 99.77}, "sites": [["Ru", "2a", 0, 0, 0], ["As", "4e", 0.2002, 0.1931, 0.748], ["As", "4e", 0.3703, 0.6615, 0.0851]], "relaxed_in": "r²SCAN", "before_relaxation": {"source": "a guess, made by putting other elements into another crystal's structure, and relaxing or resizing it with learned potentials", "space_group": "P2_1/c", "cell": {"a": 5.079, "b": 5.069, "c": 7.463, "beta": 100.06}, "sites": [["Ru", "2a", 0, 0, 0], ["As", "4e", 0.2014, 0.1939, 0.748], ["As", "4e", 0.3653, 0.6665, 0.0832]]}}, "values": {"formation_energy_eV_per_atom": -0.21, "energy_above_hull_meV_per_atom": 61, "cohesive_energy_eV_per_atom": 3.76, "band_gap_eV": 0.28, "gap_is_direct": false, "least_direct_gap_eV": 0.52, "density_g_per_cm3": 7.05, "volume_Å3_per_atom": 18.87, "magnetic_order": "none", "dimensions_of_bonding": 3, "is_polar": false, "nearest_neighbours_Å": {"As–As": 2.41, "Ru–As": 2.49}, "neighbours": {"Ru": "6 As (2 at 2.49, 2 at 2.50 and 2 at 2.53 Å) [RuAs₆ octahedron, angles 81 to 99°]", "As1": "2 As at 2.41 and 2.43 Å and 2 Ru at 2.49 and 2.50 Å", "As2": "3 As (1 at 2.41, 1 at 2.43 and 1 at 2.56 Å) and 1 Ru at 2.53 Å"}, "lowest_mixture_of_other_formulas": [{"formula": "RuAs2", "space_group": "Pnnm", "share_of_atoms": 0.6, "formation_energy_eV_per_atom": -0.451, "structure_is_from": "the Materials Project"}, {"formula": "As", "share_of_atoms": 0.4}], "energy_above_that_mixture_meV_per_atom": 61}, "notes_on_the_results": {"notes": ["With a gap as narrow as this crystal's, r²SCAN can put the wrong valley lowest, as it does in Ge.", "Through its 6 As, Ru shares corners with 4 Ru (Ru–As–Ru 130°).", "Another structure of this formula, one built by analogy with a form of RuP₄, in space group P-1, lies 31 meV per atom below the crystal. That structure has a formation energy of −0.241 eV per atom and 19.0 Å³ per atom, and is listed with 15 atoms in its primitive cell. On its own mesh of k-points, that structure's gap is 0.7 eV in r²SCAN (a full calculation, which looks between those k-points, may find it up to 1 eV narrower, or closed).", "The relaxed crystal is itself among the listed phases, one built by analogy with a form of RuP₄.", "No moments survive from a start with parallel spins.", "The band gap is indirect, from a point near k = (0.49, 0.41, −0.01) to the zone-boundary point k = (0.5, 0, 0). The least direct gap lies at a point near k = (0.23, 0.24, −0.43). Here k is in the reciprocal axes of the conventional cell.", "In r²SCAN, a gap as narrow as this crystal's is often half the real one, or less."]}, "run_times": {"relaxation_and_ground_state": ["The learned potential PET-MAD, first guess at the structure, which DFT may not use (10 atoms): 7 s on 4 vCPUs (Intel Xeon).", "r²SCAN single point, 2 runs (10 atoms): 29 s (48 k-points, spin-polarised) and 43 s (192 k-points) on 4 vCPUs (Intel Xeon).", "r²SCAN relaxation (10 atoms, 96 k-points, 6 steps): 13 s on 16 vCPUs (Intel Xeon).", "r²SCAN single point with band energies, 2 runs (10 atoms, 120 k-points): 13 s (bands at 217 k-points) and 16 s (bands at 91 k-points) on 16 vCPUs (Intel Xeon).", "r²SCAN single point with band energies (10 atoms, 120 k-points, bands at 45 k-points): 30 s on 4 vCPUs (Intel Xeon).", "Together these used 18 vCPU-minutes."]}}